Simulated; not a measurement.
{"formula": "MgAl2O4", "space_group": "Fd-3m", "property": "a dopant's or impurity's charge states, levels and formation energy", "of": {"defect": "Mo on Mg's site"}, "series": ["Guests on Mg's site in MgAl2O4 (Fd-3m)", "Mo on Mg's site in different crystals"], "results": {"r²SCAN": {"method": {"name": "r²SCAN supercell at one k-point, searched from several starting structures in PBEsol, corrected for its size, and set against HSE06's band edges, with the energies of the states that are stable or nearly so from a larger supercell of 182 atoms", "program": "VASP 6.6.1 for the supercells and the alignment of the band edges, and our DFT code for the host's permittivities, gap in HSE06 and competing phases, with our own scripts for the search, the relaxations and the size correction", "known_error": "As it's run here, against 33 measured levels of 4d and 5d metals on a site (21 in Si or Ge), this method was 0.18 eV off on average, or 14% of the gap (35% at worst), and mostly too high, where guessing mid-gap is 26% off. Any that it didn't find in the gap (5) count as at its edge. That passed our mark. The tests of the method as it's run here weren't blind: the calculation, and our rules for which values count, were refined after results on those cases had been seen, though nothing was fitted to them. Formation energies were checked only for 8 interstitial 3d metals in Si, and were 0.43 eV (16%) from measured ones on average, and mostly too low.", "formation_energies": "They are VASP's, all lowered by 0.16 eV, which is our DFT code's difference from it on single points at a charge of +2, each with its own elements. That is because VASP's PAW files here are lighter."}, "values": {"host_band_gap_in_HSE06_eV": 7.18, "stable_charges": [4, 3, 2, 1, 0, -1, -2], "transition_levels": [{"charges": "+4/+3", "above_valence_band_eV": 1.25, "below_conduction_band_eV": 5.93}, {"charges": "+3/+2", "above_valence_band_eV": 1.73, "below_conduction_band_eV": 5.45}, {"charges": "+2/+1", "above_valence_band_eV": 4.18, "below_conduction_band_eV": 3.0}, {"charges": "+1/0", "above_valence_band_eV": 5.02, "below_conduction_band_eV": 2.16}, {"charges": "0/-1", "above_valence_band_eV": 6.21, "below_conduction_band_eV": 0.98}, {"charges": "-1/-2", "above_valence_band_eV": 7.05, "below_conduction_band_eV": 0.13}], "formation_energy_with_fermi_level_at_valence_band_top_eV": {"+4": -7.84, "+3": -6.59, "+2": -4.86, "+1": -0.68, "0": 4.34, "-1": 10.54, "-2": 17.6, "-3": 25.61}, "formation_energy_with_fermi_level_in_mid_gap_eV": 2.32, "growth_for_these_energies": {"favours_the_defect": "most", "chemical_potentials_from_elements_at_0_K_eV": {"Mo": 0.0, "Mg": -3.05}, "in_equilibrium_with": ["elemental Mo", "solid Mg₂Mo₃O₈ from our own calculations", "solid Al₂O₃ from the Materials Project"]}, "unpaired_electrons": {"+4": 0, "+3": 1, "+2": 2, "+1": 3, "0": 4, "-1": 5, "-2": 4}, "capture_of_a_carrier": {"charge_before": 1, "captures": "hole", "zero_phonon_line_eV": 4.18, "relaxation_energy_eV": 1.37, "mean_phonon_energy_meV": 84, "huang_rhys_factor": 16.4, "classical_barrier_to_nonradiative_capture_eV": 1.44, "emission_peak_if_radiative_eV": 2.81, "emission_width_at_300_K_eV": 0.83}}, "bader_charges": {"method": "Bader's partition of r²SCAN's density in our DFT code, on VASP's structures and spins, in units of e. They are usually much smaller than formal charges.", "by_the_cell's_charge": {"+4": {"guest": 2.79, "atom_that_it_replaces": 1.75, "nearest_neighbours": [{"element": "O", "count": 4, "mean_charge": -1.21, "in_the_perfect_crystal": -1.73}]}, "+3": {"guest": 2.52, "atom_that_it_replaces": 1.75, "nearest_neighbours": [{"element": "O", "count": 4, "mean_charge": -1.34, "in_the_perfect_crystal": -1.73}]}, "+2": {"guest": 2.22, "atom_that_it_replaces": 1.75, "nearest_neighbours": [{"element": "O", "count": 4, "mean_charge": -1.46, "in_the_perfect_crystal": -1.73}]}, "+1": {"guest": 1.84, "atom_that_it_replaces": 1.75, "nearest_neighbours": [{"element": "O", "count": 4, "mean_charge": -1.56, "in_the_perfect_crystal": -1.73}]}, "0": {"guest": 1.37, "atom_that_it_replaces": 1.75, "nearest_neighbours": [{"element": "O", "count": 4, "mean_charge": -1.64, "in_the_perfect_crystal": -1.73}]}, "−1": {"guest": 0.82, "atom_that_it_replaces": 1.75, "nearest_neighbours": [{"element": "O", "count": 4, "mean_charge": -1.69, "in_the_perfect_crystal": -1.73}]}, "−2": {"guest": 0.28, "atom_that_it_replaces": 1.75, "nearest_neighbours": [{"element": "O", "count": 4, "mean_charge": -1.68, "in_the_perfect_crystal": -1.73}]}}}, "second_code": {"method": "Our DFT code repeated the stable states in r²SCAN as single points on VASP's structures and spins, with its own PAW files and its own energies of the elements. It then searched each for a lower electronic state, with the spin free and the atoms held. The structures, the band edges, any change in a larger supercell and any hydrogen-like estimate are taken from the first calculation, so those aren't checked.", "levels_above_valence_band": {"(+4/+3)": {"VASP_eV": 1.25, "dft_eV": 1.29, "difference_as_percent_of_the_gap": 0.5}, "(+3/+2)": {"VASP_eV": 1.73, "dft_eV": 1.77, "difference_as_percent_of_the_gap": 0.6}, "(+2/+1)": {"VASP_eV": 4.18, "dft_eV": 4.2, "difference_as_percent_of_the_gap": 0.3}, "(+1/0)": {"VASP_eV": 5.02, "dft_eV": 5.02, "difference_as_percent_of_the_gap": 0.1}, "(0/−1)": {"VASP_eV": 6.21, "dft_eV": 6.21, "difference_as_percent_of_the_gap": 0.0}, "(−1/−2)": {"VASP_eV": 7.05, "dft_eV": 7.02, "difference_as_percent_of_the_gap": -0.4}}, "formation_energy_from_the_elements_in_mid_gap": {"VASP_eV": 5.53, "dft_eV": 5.37, "difference_as_percent": -2.9}, "search_by_charge": {"+4": "It found no state more than 0.05 eV lower.", "+3": "It found no state more than 0.05 eV lower.", "+2": "It found no state more than 0.05 eV lower.", "+1": "It found no state more than 0.05 eV lower.", "0": "It found no state more than 0.05 eV lower.", "−1": "It found no state more than 0.05 eV lower.", "−2": "It found no state more than 0.05 eV lower."}}, "g0w0": {"method": "Our DFT code ran G₀W₀ from r²SCAN, without spin–orbit coupling, on the host's own cell, with a k-mesh of 3×3×3, and on the defect's closed shells, with the supercell's 84 sites and one k-point. A closed shell's quasiparticle gives the level with the atoms held, and our own code corrects that for the cell's size, taking its charge as a point. VASP's energy of the relaxation that follows is added where an electron leaves, and subtracted where one arrives. A level that takes several electrons at once is the mean of its steps. These levels weren't converged in the cell's size or checked against measurements, and a d or f level can depend strongly on the functional from which G₀W₀ starts.", "host's_gap_eV": 8.76, "levels": {"(+4/+3)": {"r²SCAN's_level_as_percent_of_HSE06's_gap": 17, "G₀W₀'s_level_above_its_valence_band_eV": 1.73, "as_percent_of_its_gap": 20, "steps": [{"from_charge": 4, "to_charge": 3, "G₀W₀'s_level_with_the_atoms_held_eV": 2.82, "r²SCAN's_relaxation_energy_eV": 1.12, "change_in_a_larger_supercell_eV": 0.03}]}}}}, "HSE06": {"method": {"name": "HSE06 supercell at one k-point, with the atoms relaxed from where r²SCAN left them after a search in PBEsol, and corrected for its size, with r²SCAN's changes of energy in a larger supercell of 182 atoms", "program": "Our DFT code, after the semilocal runs in VASP 6.6.1, with our own scripts for the search, the relaxations and the size correction", "known_error": "As it's run here, against 33 measured levels of 4d and 5d metals on a site (21 in Si or Ge), this method was 0.12 eV off on average, or 10% of the gap (32% at worst), and mostly too high, where guessing mid-gap is 26% off. Any that it didn't find in the gap (6) count as at its edge. That passed our mark. The tests of the method as it's run here weren't blind: the calculation, and our rules for which values count, were refined after results on those cases had been seen, though nothing was fitted to them."}, "values": {"host_band_gap_eV": 7.18, "stable_charges": [4, 3, 2, 1, 0, -1, -2], "transition_levels": [{"charges": "+4/+3", "above_valence_band_eV": 1.15, "below_conduction_band_eV": 6.03}, {"charges": "+3/+2", "above_valence_band_eV": 1.59, "below_conduction_band_eV": 5.59}, {"charges": "+2/+1", "above_valence_band_eV": 3.98, "below_conduction_band_eV": 3.2}, {"charges": "+1/0", "above_valence_band_eV": 4.91, "below_conduction_band_eV": 2.27}, {"charges": "0/-1", "above_valence_band_eV": 6.16, "below_conduction_band_eV": 1.02}, {"charges": "-1/-2", "above_valence_band_eV": 7.0, "below_conduction_band_eV": 0.18}], "capture_of_a_carrier": {"charge_before": 1, "captures": "hole", "zero_phonon_line_eV": 3.98, "relaxation_energy_eV": 1.37, "mean_phonon_energy_meV": 86, "huang_rhys_factor": 15.8, "classical_barrier_to_nonradiative_capture_eV": 1.25, "emission_peak_if_radiative_eV": 2.62, "emission_width_at_300_K_eV": 0.84}}}, "DD-RSH-CAM": {"method": {"name": "DD-RSH-CAM supercell at one k-point, with the atoms relaxed from where r²SCAN left them after a search in PBEsol, and corrected for its size, with r²SCAN's changes of energy in a larger supercell of 182 atoms", "program": "Our DFT code, after the semilocal runs in VASP 6.6.1, with our own scripts for the search, the relaxations and the size correction", "known_error": "As it's run here, against 31 measured levels of 4d and 5d metals on a site (21 in Si or Ge), this method was 0.17 eV off on average, or 13% of the gap (32% at worst), and mostly too high, where guessing mid-gap is 25% off. Any that it didn't find in the gap (6) count as at its edge. That passed our mark. It gave no value for 2 more. The tests of the method as it's run here weren't blind: the calculation, and our rules for which values count, were refined after results on those cases had been seen, though nothing was fitted to them."}, "values": {"host_band_gap_eV": 9.23, "stable_charges": [4, 3, 2, 1, 0, -1, -2], "transition_levels": [{"charges": "+4/+3", "above_valence_band_eV": 2.27, "below_conduction_band_eV": 6.97}, {"charges": "+3/+2", "above_valence_band_eV": 2.63, "below_conduction_band_eV": 6.6}, {"charges": "+2/+1", "above_valence_band_eV": 5.16, "below_conduction_band_eV": 4.07}, {"charges": "+1/0", "above_valence_band_eV": 6.16, "below_conduction_band_eV": 3.07}, {"charges": "0/-1", "above_valence_band_eV": 7.6, "below_conduction_band_eV": 1.64}, {"charges": "-1/-2", "above_valence_band_eV": 8.64, "below_conduction_band_eV": 0.59}], "capture_of_a_carrier": {"charge_before": 1, "captures": "hole", "zero_phonon_line_eV": 5.16, "relaxation_energy_eV": 1.5, "mean_phonon_energy_meV": 88, "huang_rhys_factor": 17.0, "classical_barrier_to_nonradiative_capture_eV": 2.25, "emission_peak_if_radiative_eV": 3.67, "emission_width_at_300_K_eV": 0.88}}}}, "agreement": "The functionals r²SCAN, HSE06 and DD-RSH-CAM agree that this defect can turn positive (a donor level) or negative (an acceptor level), and that it is stable at a charge of +4, +3, +2, +1, 0, −1 and −2. A level counts here however deep it is, and needn't dope the crystal. Of the levels that can be compared, (+4/+3) differs most: r²SCAN, HSE06 and DD-RSH-CAM put it 17%, 16% and 25% of the way up their gaps, and differ by 9% of the gap. These results aren't independent: the hybrids start from r²SCAN's structures and spins, or from each other's, and try no other charge, and r²SCAN takes HSE06's band edges.", "formation_energy_from_the_elements_in_mid_gap": {"about": "The guest comes from its element at 0 K, and any atom that it replaces returns to its own, so no compound limits their chemical potentials. The Fermi level is in the middle of HSE06's gap, and each method has its own lowest charge there. The elements have r²SCAN's structures and magnetic orders in each method, but for weak moments and moves worth under 0.05 eV, and any change that r²SCAN found in a larger supercell is added in each. Unless it's noted otherwise, the r²SCAN and rev-vdW-DF2 values are VASP's, shifted by our DFT code's difference from it on single points in r²SCAN. The HSE06 value comes from the same code and supercells as its levels, with no dispersion forces. The rev-vdW-DF2 value comes from single points in VASP on r²SCAN's structures and spins, at each charge within 0.5 eV of the lowest in r²SCAN. HSE06's and rev-vdW-DF2's formation energies haven't been checked against measurements. HSE06's value rests on elemental Mo, and a hybrid is poorly suited to a metal with partly filled d bands.", "r²SCAN": {"program": "VASP, shifted towards our DFT code", "charge": 2, "energy_eV": 5.37}, "HSE06": {"program": "our DFT code", "charge": 2, "energy_eV": 5.31, "by_charge_with_fermi_level_at_valence_band_top_eV": {"+4": -4.62, "+3": -3.46, "+2": -1.88, "+1": 2.11, "0": 7.02, "−1": 13.18, "−2": 20.18}}, "rev-vdW-DF2": {"program": "VASP, shifted towards our DFT code", "charge": 2, "energy_eV": 5.75}, "agreement": {"on_the_sign": "they agree", "spread_eV": 0.44, "spread_as_percent_of_the_mean_size": 8}}, "explaining_quantities": {"about": "These are for the first supercell, and the charges that came out stable, except those whose energy is only an estimate. Each functional relaxes from the last one's structure, and stops once it's predicted to gain under 8 meV more (16 in r²SCAN, after its first step), so distances may be a few hundredths of an Å off its own minimum, or still the last one's. One k-point can split bonds that should be equal, by as much as 6% for a soft centre in a narrow gap, and so a splitting of that size doesn't show a real distortion. A guest's move off its site may be false too. Orbitals are Kohn–Sham ones at the supercell's one k-point, which misses the band edges, and count from that functional's own valence-band top with no correction for the cell's charge, so they aren't transition levels. The nearest atoms needn't all be bonded.", "host_band_edges_on_r²SCAN's_structure_with_the_mean_potentials_aligned": {"r²SCAN": {"valence_band_top_eV": 0.0, "conduction_band_bottom_eV": 6.2}, "HSE06": {"valence_band_top_eV": -0.86, "conduction_band_bottom_eV": 6.32}}, "host_static_permittivity_in_r²SCAN_principal_values": [8.0, 8.0, 8.0], "r²SCAN": {"moments_and_shares": "within VASP's atomic spheres", "nearest_atoms_of_the_replaced_atom_Å": {"O": [1.94, 1.94, 1.94, 1.94]}, "by_charge": {"+4": {"no_atom_moved_in_this_functional": true, "nearest_atoms_Å": {"O": [1.77, 1.77, 1.77, 1.77]}, "guest_off_its_site_Å": 0.0, "largest_move_of_a_host_atom_Å": 0.18, "the_cell's_moment_μB": 0, "highest_filled_orbital": {"eV": -0.09, "percent_on_the_guest": 0}, "lowest_empty_orbital": {"eV": 2.0, "percent_on_the_guest": 70}}, "+3": {"nearest_atoms_Å": {"O": [1.84, 1.84, 1.84, 1.84]}, "guest_off_its_site_Å": 0.01, "largest_move_of_a_host_atom_Å": 0.14, "the_cell's_moment_μB": 1, "moment_on_the_guest_μB": 0.8, "highest_filled_orbital": {"eV": 1.69, "percent_on_the_guest": 70}, "lowest_empty_orbital": {"eV": 2.14, "percent_on_the_guest": 72}}, "+2": {"nearest_atoms_Å": {"O": [1.92, 1.92, 1.92, 1.92]}, "guest_off_its_site_Å": 0.01, "largest_move_of_a_host_atom_Å": 0.08, "the_cell's_moment_μB": 2, "moment_on_the_guest_μB": 1.66, "highest_filled_orbital": {"eV": 1.83, "percent_on_the_guest": 74}, "lowest_empty_orbital": {"eV": 4.24, "percent_on_the_guest": 85}}, "+1": {"nearest_atoms_Å": {"O": [2.0, 2.0, 2.0, 2.01]}, "guest_off_its_site_Å": 0.01, "largest_move_of_a_host_atom_Å": 0.13, "the_cell's_moment_μB": 3, "moment_on_the_guest_μB": 2.46, "highest_filled_orbital": {"eV": 3.74, "percent_on_the_guest": 77}, "lowest_empty_orbital": {"eV": 4.6, "percent_on_the_guest": 77}}, "0": {"nearest_atoms_Å": {"O": [2.04, 2.04, 2.04, 2.24]}, "guest_off_its_site_Å": 0.22, "largest_move_of_a_host_atom_Å": 0.22, "the_cell's_moment_μB": 4, "moment_on_the_guest_μB": 3.17, "highest_filled_orbital": {"eV": 4.21, "percent_on_the_guest": 80}, "lowest_empty_orbital": {"eV": 5.23, "percent_on_the_guest": 80}}, "-1": {"nearest_atoms_Å": {"O": [2.08, 2.08, 2.23, 2.23]}, "guest_off_its_site_Å": 0.22, "largest_move_of_a_host_atom_Å": 0.26, "the_cell's_moment_μB": 5, "moment_on_the_guest_μB": 3.72, "highest_filled_orbital": {"eV": 4.99, "percent_on_the_guest": 75}, "lowest_empty_orbital": {"eV": 6.9, "percent_on_the_guest": 18}}, "-2": {"nearest_atoms_Å": {"O": [1.99, 2.09, 2.32, 2.32]}, "guest_off_its_site_Å": 0.48, "largest_move_of_a_host_atom_Å": 1.12, "the_cell's_moment_μB": 4, "moment_on_the_guest_μB": 3.11, "highest_filled_orbital": {"eV": 4.53, "percent_on_the_guest": 84}, "lowest_empty_orbital": {"eV": 6.68, "percent_on_the_guest": 72}}}}, "HSE06": {"moments_and_shares": "Hirshfeld's and Voronoi's, in our DFT code", "nearest_atoms_of_the_replaced_atom_Å": {"O": [1.94, 1.94, 1.94, 1.94]}, "by_charge": {"+4": {"nearest_atoms_Å": {"O": [1.75, 1.75, 1.75, 1.75]}, "guest_off_its_site_Å": 0.0, "largest_move_of_a_host_atom_Å": 0.19, "the_cell's_moment_μB": 0, "highest_filled_orbital": {"eV": -0.11, "percent_on_the_guest": 0}, "lowest_empty_orbital": {"eV": 3.48, "percent_on_the_guest": 56}}, "+3": {"nearest_atoms_Å": {"O": [1.82, 1.82, 1.82, 1.82]}, "guest_off_its_site_Å": 0.01, "largest_move_of_a_host_atom_Å": 0.14, "the_cell's_moment_μB": 1, "moment_on_the_guest_μB": 0.74, "highest_filled_orbital": {"eV": 1.7, "percent_on_the_guest": 55}, "lowest_empty_orbital": {"eV": 3.62, "percent_on_the_guest": 60}}, "+2": {"nearest_atoms_Å": {"O": [1.9, 1.9, 1.9, 1.9]}, "guest_off_its_site_Å": 0.01, "largest_move_of_a_host_atom_Å": 0.07, "the_cell's_moment_μB": 2, "moment_on_the_guest_μB": 1.56, "highest_filled_orbital": {"eV": 1.85, "percent_on_the_guest": 60}, "lowest_empty_orbital": {"eV": 5.61, "percent_on_the_guest": 69}}, "+1": {"nearest_atoms_Å": {"O": [1.98, 1.99, 1.99, 1.99]}, "guest_off_its_site_Å": 0.01, "largest_move_of_a_host_atom_Å": 0.12, "the_cell's_moment_μB": 3, "moment_on_the_guest_μB": 2.37, "highest_filled_orbital": {"eV": 3.79, "percent_on_the_guest": 62}, "lowest_empty_orbital": {"eV": 6.01, "percent_on_the_guest": 60}}, "0": {"nearest_atoms_Å": {"O": [2.02, 2.02, 2.05, 2.21]}, "guest_off_its_site_Å": 0.2, "largest_move_of_a_host_atom_Å": 0.2, "the_cell's_moment_μB": 4, "moment_on_the_guest_μB": 3.12, "highest_filled_orbital": {"eV": 4.45, "percent_on_the_guest": 63}, "lowest_empty_orbital": {"eV": 6.64, "percent_on_the_guest": 59}}, "-1": {"nearest_atoms_Å": {"O": [2.07, 2.07, 2.2, 2.2]}, "guest_off_its_site_Å": 0.18, "largest_move_of_a_host_atom_Å": 0.24, "the_cell's_moment_μB": 5, "moment_on_the_guest_μB": 3.72, "highest_filled_orbital": {"eV": 5.43, "percent_on_the_guest": 58}, "lowest_empty_orbital": {"eV": 7.89, "percent_on_the_guest": 8}}, "-2": {"nearest_atoms_Å": {"O": [1.98, 2.08, 2.31, 2.31]}, "guest_off_its_site_Å": 0.48, "largest_move_of_a_host_atom_Å": 1.11, "the_cell's_moment_μB": 4, "moment_on_the_guest_μB": 3.09, "highest_filled_orbital": {"eV": 4.92, "percent_on_the_guest": 30}, "lowest_empty_orbital": {"eV": 7.88, "percent_on_the_guest": 36}}}}, "DD-RSH-CAM": {"moments_and_shares": "Hirshfeld's and Voronoi's, in our DFT code", "nearest_atoms_of_the_replaced_atom_Å": {"O": [1.95, 1.95, 1.95, 1.95]}, "by_charge": {"+4": {"nearest_atoms_Å": {"O": [1.73, 1.73, 1.73, 1.73]}, "guest_off_its_site_Å": 0.0, "largest_move_of_a_host_atom_Å": 0.22, "the_cell's_moment_μB": 0, "highest_filled_orbital": {"eV": -0.13, "percent_on_the_guest": 0}, "lowest_empty_orbital": {"eV": 5.89, "percent_on_the_guest": 57}}, "+3": {"nearest_atoms_Å": {"O": [1.81, 1.81, 1.81, 1.81]}, "guest_off_its_site_Å": 0.01, "largest_move_of_a_host_atom_Å": 0.15, "the_cell's_moment_μB": 1, "moment_on_the_guest_μB": 0.76, "highest_filled_orbital": {"eV": 1.57, "percent_on_the_guest": 52}, "lowest_empty_orbital": {"eV": 5.93, "percent_on_the_guest": 61}}, "+2": {"nearest_atoms_Å": {"O": [1.89, 1.89, 1.89, 1.89]}, "guest_off_its_site_Å": 0.0, "largest_move_of_a_host_atom_Å": 0.07, "the_cell's_moment_μB": 2, "moment_on_the_guest_μB": 1.6, "highest_filled_orbital": {"eV": 1.55, "percent_on_the_guest": 56}, "lowest_empty_orbital": {"eV": 8.0, "percent_on_the_guest": 58}}, "+1": {"nearest_atoms_Å": {"O": [1.99, 1.99, 1.99, 1.99]}, "guest_off_its_site_Å": 0.01, "largest_move_of_a_host_atom_Å": 0.11, "the_cell's_moment_μB": 3, "moment_on_the_guest_μB": 2.43, "highest_filled_orbital": {"eV": 3.81, "percent_on_the_guest": 62}, "lowest_empty_orbital": {"eV": 8.35, "percent_on_the_guest": 60}}, "0": {"nearest_atoms_Å": {"O": [2.04, 2.04, 2.05, 2.22]}, "guest_off_its_site_Å": 0.19, "largest_move_of_a_host_atom_Å": 0.2, "the_cell's_moment_μB": 4, "moment_on_the_guest_μB": 3.21, "highest_filled_orbital": {"eV": 4.61, "percent_on_the_guest": 65}, "lowest_empty_orbital": {"eV": 9.07, "percent_on_the_guest": 58}}, "-1": {"nearest_atoms_Å": {"O": [2.09, 2.09, 2.21, 2.21]}, "guest_off_its_site_Å": 0.17, "largest_move_of_a_host_atom_Å": 0.24, "the_cell's_moment_μB": 5, "moment_on_the_guest_μB": 3.84, "highest_filled_orbital": {"eV": 5.89, "percent_on_the_guest": 62}, "lowest_empty_orbital": {"eV": 9.98, "percent_on_the_guest": 8}}, "-2": {"nearest_atoms_Å": {"O": [1.99, 2.08, 2.34, 2.34]}, "guest_off_its_site_Å": 0.49, "largest_move_of_a_host_atom_Å": 1.1, "the_cell's_moment_μB": 4, "moment_on_the_guest_μB": 3.21, "highest_filled_orbital": {"eV": 5.64, "percent_on_the_guest": 28}, "lowest_empty_orbital": {"eV": 10.15, "percent_on_the_guest": 13}}}}}, "structure": {"host": {"relaxed_in": "r²SCAN", "relaxed_by": "our DFT code", "origin_choice": 2, "cell": {"a": 8.085}, "sites": [["Mg", "8a", 0.125, 0.125, 0.125], ["Al", "16d", 0.5, 0.5, 0.5], ["O", "32e", 0.2636, 0.2636, 0.2636]], "starting_structure": "a measured one from the Crystallography Open Database"}, "defect_in_r²SCAN": {"supercell_vectors_Å": [[-8.085, -4.042, 4.042], [-4.042, 4.042, 8.085], [-4.042, 8.085, -4.042]], "the_16_nearest_atoms_from_the_guest_by_charge_Å": {"+4": [["O", -1.02, 1.02, -1.02], ["O", -1.01, -1.03, 1.02], ["O", 1.02, 1.03, 1.01], ["O", 1.02, -1.03, -1.01], ["O", -3.12, 0.88, 0.89], ["O", 0.89, 0.87, -3.12], ["O", 0.87, -0.86, 3.13], ["O", 3.13, -0.86, 0.87], ["O", -3.13, -0.9, -0.88], ["O", -0.88, -0.9, -3.13], ["O", -0.89, 3.14, 0.88], ["O", 0.88, 3.14, -0.89], ["O", -0.91, 0.91, 3.15], ["O", 3.15, 0.91, -0.91], ["O", -0.89, -3.17, -0.89], ["O", 0.9, -3.17, 0.9]], "+3": [["O", -1.04, 1.09, -1.05], ["O", -1.04, -1.09, 1.05], ["O", 1.05, -1.09, -1.04], ["O", 1.05, 1.09, 1.05], ["O", -3.11, 0.88, 0.9], ["O", -3.12, -0.89, -0.89], ["O", -0.88, -0.89, -3.12], ["O", 0.9, 0.88, -3.12], ["O", 0.89, -0.87, 3.13], ["O", 3.14, -0.87, 0.89], ["O", -0.89, 3.15, 0.89], ["O", 0.89, 3.15, -0.89], ["O", -0.91, 0.9, 3.14], ["O", 3.15, 0.9, -0.91], ["O", -0.89, -3.17, -0.89], ["O", 0.9, -3.17, 0.9]], "+2": [["O", -1.1, 1.11, -1.11], ["O", 1.11, -1.12, -1.1], ["O", -1.1, -1.12, 1.11], ["O", 1.11, 1.11, 1.11], ["O", -3.12, 0.89, 0.9], ["O", 0.9, 0.89, -3.12], ["O", -3.12, -0.9, -0.89], ["O", -0.88, -0.9, -3.12], ["O", -0.89, 3.13, 0.9], ["O", 0.9, 3.13, -0.89], ["O", 0.89, -0.89, 3.14], ["O", 3.14, -0.89, 0.89], ["O", -0.9, 0.9, 3.14], ["O", -0.89, -3.15, -0.89], ["O", 3.14, 0.9, -0.9], ["O", 0.9, -3.15, 0.9]], "+1": [["O", -1.1, 1.25, -1.11], ["O", 1.12, -1.23, -1.11], ["O", -1.11, -1.24, 1.12], ["O", 1.11, 1.25, 1.11], ["O", -3.12, -0.88, -0.89], ["O", -0.88, -0.88, -3.12], ["O", 0.89, -0.88, 3.12], ["O", -3.12, 0.9, 0.91], ["O", 0.91, 0.9, -3.12], ["O", 3.13, -0.88, 0.89], ["O", -0.9, 0.89, 3.12], ["O", 3.13, 0.89, -0.9], ["Al", -3.06, 1.04, -1.0], ["Al", -1.0, 1.04, -3.06], ["Al", 3.07, 1.04, 1.0], ["Al", 1.01, 1.04, 3.07]], "0": [["O", -0.98, -1.36, 1.17], ["O", 1.33, 1.12, 1.08], ["O", -0.95, 1.18, -1.38], ["O", 1.31, -1.27, -1.31], ["O", -2.98, 0.81, 0.79], ["Mg", -1.79, 1.9, 1.88], ["O", -2.91, -0.97, -0.98], ["Al", -2.88, 0.96, -1.13], ["Al", -2.89, -1.12, 0.95], ["O", -0.73, 0.79, 3.07], ["O", -0.73, 3.1, 0.77], ["Al", -0.85, -1.14, 3.01], ["Al", 1.18, 0.94, 2.97], ["Al", 1.18, 3.0, 0.91], ["Al", -0.84, 3.03, -1.16], ["O", 1.07, -0.98, 3.06]], "-1": [["O", -1.3, 0.97, -1.3], ["O", 1.3, 0.98, 1.3], ["O", 1.21, -1.42, -1.21], ["O", -1.21, -1.42, 1.21], ["Al", -1.03, 2.84, -1.03], ["Al", 1.03, 2.85, 1.03], ["O", 0.89, 2.98, -0.89], ["O", -0.89, 2.98, 0.89], ["Mg", -1.95, 1.73, 1.95], ["Mg", 1.95, 1.73, -1.95], ["O", -0.87, 0.68, 3.18], ["O", 3.18, 0.68, -0.87], ["Al", -3.1, 0.8, -1.04], ["Al", -1.04, 0.8, -3.1], ["Al", 3.1, 0.82, 1.05], ["Al", 1.05, 0.81, 3.1]], "-2": [["O", -1.4, -0.28, -1.4], ["O", 1.36, 0.8, 1.37], ["O", 1.29, -1.6, -1.07], ["O", -1.07, -1.6, 1.29], ["Al", -0.74, 2.49, -0.74], ["Mg", -1.8, 1.5, 1.96], ["Mg", 1.96, 1.5, -1.8], ["Al", -0.92, 0.43, -2.98], ["Al", -2.98, 0.43, -0.92], ["O", 1.19, 2.88, -0.67], ["O", -0.67, 2.88, 1.19], ["Al", 1.22, 2.72, 1.22], ["O", -3.1, 0.37, 1.01], ["O", 1.01, 0.37, -3.1], ["O", 3.27, 0.47, -0.75], ["O", -0.76, 0.47, 3.27]]}}}, "notes": {"on all the methods": ["Charges from +4 to −4 were calculated, in a supercell of 84 atoms whose images lie 9.9 Å apart. There, at one mean-value k-point, away from Γ, VASP relaxed 101 defect structures with PBEsol, and then, with r²SCAN, the best at each charge that the defect held. A relaxation stops, often at its first step in the second functional, once it is predicted to gain under 4 meV more in the first or 8 meV in the second (16 after its first step), and that gain is counted. One that runs out of steps may have up to 50 meV left. The size correction (after Kumagai and Oba) uses a static permittivity of 8.0. Of the structures in PBEsol, 44 began from random distortions, at charges of +4, +3, +2, +1, 0, −1 and −2. Where PBEsol left other forms near the best there, the lowest few were relaxed in r²SCAN too. Last, six in PBEsol began from the best structure of a nearby charge. That stage, with its finds carried to nearby charges, lowered the first supercell's own state by 0.05 eV at 0 and 0.25 eV at −1.", "Only the nearest neighbours are listed, so longer bonds may be left out.", "Every value leaves out spin–orbit coupling, which in r²SCAN hardly changes the host's gap.", "The host was relaxed with its symmetry kept. On a coarser k-mesh that both codes took, VASP's gap with the supercell's PAW files differs from our DFT code's in HSE06 by −0.018 eV (−0.3%), and in DD-RSH-CAM by −0.079 eV (−0.9%). The conduction-band bottom is set by our DFT code's gap, so depths below it from VASP's cells would change by as much against VASP's own.", "DD-RSH-CAM's share of exact exchange comes from the electronic permittivity in r²SCAN, and wasn't made self-consistent. Fitted to the screening in the random-phase approximation on r²SCAN's bands, its inverse range is 1.50 Å⁻¹.", "The search can still miss a lower structure. In 91 settled defects of a random sample, twelve further random starting structures at each charge that they held lowered the least energy at some Fermi level by over 0.1 eV in 11, in r²SCAN's first supercell. The median of those falls was 0.4 eV (17% of the gap), and the largest 1.9 eV. Counting unstable charges too, 27 of 424 states fell by over 0.1 eV. This record's values include no such further random structures.", "At a charge of 0 and −1, the stage with random starts replaced the search's earlier state, for a gain of under 0.5 eV. That earlier state didn't go on to any larger supercell or hybrid, where it could be the lower. ", "To scale any error here, 0.1 eV is 1.4% of this crystal's gap in HSE06. The tests and other runs of ours that the methods' notes cite mostly used earlier builds of the programs."], "on r²SCAN": ["Aligned by the mean electrostatic potential, HSE06's valence-band top lies 0.86 eV below r²SCAN's, and its conduction-band bottom 0.11 eV above r²SCAN's, whose gap is 6.20 eV with the supercell's settings. Unless it is said below, a deep level stays put while those edges move, so its depth changes by that edge's shift.", "With r²SCAN, VASP also relaxed the states that are stable or nearly so in a larger supercell, of 182 atoms whose images lie 12.8 Å apart, and corrected them likewise. That changed their energies by +0.05 eV at +4, +0.08 eV at +3, +0.03 eV at +2, 0.00 eV at +1, −0.03 eV at 0, −0.05 eV at −1 and +0.14 eV at −2. The results include those changes, while the structures and the relaxation that follows a capture are the first cell's. Any other charge takes the change of the nearest one that was repeated. Counting from the valence-band top, the first cell alone gave (+4/+3) at 1.22 eV; (+3/+2) at 1.78 eV; (+2/+1) at 4.21 eV; (+1/0) at 5.05 eV; (0/−1) at 6.23 eV; (−1/−2) at 6.86 eV. A still larger cell might move (−1/−2) by up to as much again, either way.", "At a charge of +4, it has 4 O at 1.77 Å, where Mg had 4 O at 1.94 Å. At a charge of +3, with one unpaired electron and 85% of the atoms' spin on one Mo, it has 4 O at 1.84 Å, where Mg had 4 O at 1.94 Å. At a charge of +2, with two unpaired electrons and 88% of the atoms' spin on one Mo, it has 4 O at 1.92 Å, where Mg had 4 O at 1.94 Å. At a charge of +1, with three unpaired electrons and 91% of the atoms' spin on one Mo, it has 4 O at 2.00 Å, where Mg had 4 O at 1.94 Å. At a charge of 0, with four unpaired electrons and 91% of the atoms' spin on one Mo, it has 4 O at 2.04 to 2.24 Å, where Mg had 4 O at 1.94 Å.", "At a charge of +1 the defect can capture a hole from the valence-band top, which frees 4.18 eV. The atoms then move, by 1.5 amu^½ Å in mass-weighted distance, and give 1.37 eV to phonons, so the emission peaks at 2.81 eV. Of that relaxation, 0.47 eV is the correction for the cell's size, mostly for the ions' polarisation beyond it. The motion and its forces are only those within the cell. By the forces that set off that motion, the phonons' mean energy is 84 meV, and so the Huang–Rhys factor is 16. That makes the band 0.80 eV wide at half its height in the cold, and 0.83 eV at 300 K. The two states' parabolas cross 1.4 eV up, which is the classical barrier to capture without light. Any error in HSE06's gap passes into these energies. Stiff modes rule the phonons' mean energy, so the Huang–Rhys factor is a lower bound. This isn't the light of a transition within Mo's own d or f shells, which wasn't calculated. The hole is taken from its band's edge, though by this method it first traps itself in this crystal, by 0.67 eV, which would lower the zero-phonon line by as much. In our tests of an earlier version of this method in GaN, emission peaks were 0.15 to 0.9 eV too low, or 4 to 26% of its gap.", "Where Mo has a partly filled d or f shell, its levels are less sure, since r²SCAN misplaces such a shell. That near the conduction-band bottom, and at so high a charge, (−1/−2) may not lie in the gap at all, given the error of the correction for the cell's size.", "With the Fermi level at the valence-band top, the formation energy is 33.70 eV at a charge of −4. By these runs that charge is never stable, and in a larger cell the defect may not keep it.", "O₂ is taken as no richer than at 1000 K and 1 bar, and all else is at 0 K. With the Fermi level less than 2.43 eV above the valence-band top its energy is below zero, so it would form until it had pushed the Fermi level back.", "The size correction reaches 4.6 eV in the first supercell, so the energy at a charge of +4 and +3 is less sure. Its structure at a charge of −1 and −2 isn't described here, and may differ by bonds that are broken or made. HSE06 often makes so wide a gap too narrow, by a few tenths of an eV or, in the widest, by over 2 eV, so levels may lie further from one edge or both than is given, and one just inside the true gap may be missed. The edges' error also passes into the formation energies of charged states, and of those with a shallow or localised carrier.", "The chemical potentials rest on energies at 0 K in r²SCAN, by our DFT code, of the elements, the host and any competing phases, each relaxed within its symmetry and searched for lower magnetic states in small cells. Those phases were picked from lists of known and predicted crystals by earlier calculations and learned potentials' estimates, so one may have been missed. Unmeasured cells that seem to be only the host with a little of the guest weren't counted."], "on HSE06": ["Our DFT code then relaxed the perfect cell and nine of the defect's structures in HSE06, on the same lattice. The perfect cell's atoms hardly moved. The valence-band top and the gap of 7.18 eV are HSE06's by our DFT code for the crystal's own cell, whose atoms were relaxed likewise, but on a k-mesh and with its symmetry kept. That hardly changed the gap.", "At each structure's end our DFT code searched for a lower electronic state, with the net spin free. The atoms were held in that search, so it can miss a state that is lower only once they have moved. For the states that count it found none more than 0.03 eV lower.", "With r²SCAN, VASP also relaxed the states that are stable or nearly so in a larger supercell, of 182 atoms whose images lie 12.8 Å apart, and corrected them likewise. That changed their energies by +0.05 eV at +4, +0.08 eV at +3, +0.03 eV at +2, 0.00 eV at +1, −0.03 eV at 0, −0.05 eV at −1 and +0.14 eV at −2. HSE06 wasn't run in that cell, and its energies at those charges are given the same changes. A still larger cell might move a level by up to as much again, either way. Any other charge takes the change of the nearest one that was repeated.", "As the Fermi level rises through the gap, the defect's charge goes from +4 to +3, then +2, then +1, then 0, then −1, then −2. (+4/+3) lies 1.15 eV above the valence-band top and 6.03 eV below the conduction-band bottom. (+3/+2) lies 1.59 eV above the valence-band top and 5.59 eV below the conduction-band bottom. (+2/+1) lies 3.98 eV above the valence-band top and 3.20 eV below the conduction-band bottom. (+1/0) lies 4.91 eV above the valence-band top and 2.27 eV below the conduction-band bottom. (0/−1) lies 6.16 eV above the valence-band top and 1.02 eV below the conduction-band bottom. (−1/−2) lies 7.00 eV above the valence-band top and 0.18 eV below the conduction-band bottom.", "Counting from the valence-band top, the study from r²SCAN's energies, in the same gap, has (+4/+3) at 1.26 eV; (+3/+2) at 1.73 eV; (+2/+1) at 4.18 eV; (+1/0) at 5.02 eV; (0/−1) at 6.21 eV; (−1/−2) at 7.05 eV.", "At a charge of +4, it has 4 O at 1.75 Å, where Mg had 4 O at 1.94 Å. At a charge of +3, with one unpaired electron and 74% of the atoms' spin on one Mo, it has 4 O at 1.82 Å, where Mg had 4 O at 1.94 Å. At a charge of +2, with two unpaired electrons and 78% of the atoms' spin on one Mo, it has 4 O at 1.90 Å, where Mg had 4 O at 1.94 Å. At a charge of +1, with three unpaired electrons and 79% of the atoms' spin on one Mo, it has 4 O at 1.99 Å, where Mg had 4 O at 1.94 Å. At a charge of 0, with four unpaired electrons and 78% of the atoms' spin on one Mo, it has 4 O at 2.02 to 2.21 Å, where Mg had 4 O at 1.94 Å.", "The defect's own relaxation in HSE06 gained 0.05 eV at +4, 0.03 eV at +3, 0.03 eV at +2, 0.02 eV at +1, 0.02 eV at 0, 0.03 eV at −1, 0.01 eV at −2, 0.03 eV at −3 and 0.01 eV at −4.", "At a charge of +1 the defect can capture a hole from the valence-band top, which frees 3.98 eV. The atoms then move, by 1.5 amu^½ Å in mass-weighted distance, and give 1.37 eV to phonons, so the emission peaks at 2.62 eV. Of that relaxation, 0.48 eV is the correction for the cell's size, mostly for the ions' polarisation beyond it. The motion and its forces are only those within the cell. By the forces that set off that motion, the phonons' mean energy is 86 meV, and so the Huang–Rhys factor is 16. That makes the band 0.81 eV wide at half its height in the cold, and 0.84 eV at 300 K. The two states' parabolas cross 1.3 eV up, which is the classical barrier to capture without light. Any error in HSE06's gap passes into these energies. Stiff modes rule the phonons' mean energy, so the Huang–Rhys factor is a lower bound. This isn't the light of a transition within Mo's own d or f shells, which wasn't calculated. This hybrid's light, as it's calculated here, wasn't checked against measurement.", "Where Mo has a partly filled d or f shell, its levels are less sure, since its starting structures and spins come from semilocal functionals, and a hybrid too can misplace such a shell. That near the conduction-band bottom, and at so high a charge, (−1/−2) may not lie in the gap at all, given the error of the correction for the cell's size.", "HSE06 often makes so wide a gap too narrow, by a few tenths of an eV or, in the widest, by over 2 eV, so levels may lie further from one edge or both than is given, and one just inside the true gap may be missed."], "on DD-RSH-CAM": ["Our DFT code then relaxed the perfect cell and nine of the defect's structures in DD-RSH-CAM, on the same lattice. The perfect cell's atoms moved by up to 0.01 Å, which gained 0.05 eV, and the defect's structures were given the same moves beforehand. The valence-band top and the gap of 9.24 eV are DD-RSH-CAM's by our DFT code for the crystal's own cell, whose atoms were relaxed likewise, but on a k-mesh and with its symmetry kept. That narrowed the gap by 0.02 eV. DD-RSH-CAM's share of exact exchange falls from 100% at short range to 34% at long range, which is the inverse of the crystal's electronic permittivity, and is half way between at 0.3 Å.", "At each structure's end our DFT code searched for a lower electronic state, with the net spin free. The atoms were held in that search, so it can miss a state that is lower only once they have moved. For the states that count it found none more than 0.03 eV lower.", "With r²SCAN, VASP also relaxed the states that are stable or nearly so in a larger supercell, of 182 atoms whose images lie 12.8 Å apart, and corrected them likewise. That changed their energies by +0.05 eV at +4, +0.08 eV at +3, +0.03 eV at +2, 0.00 eV at +1, −0.03 eV at 0, −0.05 eV at −1 and +0.14 eV at −2. DD-RSH-CAM wasn't run in that cell, and its energies at those charges are given the same changes. A still larger cell might move a level by up to as much again, either way. Any other charge takes the change of the nearest one that was repeated.", "As the Fermi level rises through the gap, the defect's charge goes from +4 to +3, then +2, then +1, then 0, then −1, then −2. (+4/+3) lies 2.27 eV above the valence-band top and 6.97 eV below the conduction-band bottom. (+3/+2) lies 2.63 eV above the valence-band top and 6.60 eV below the conduction-band bottom. (+2/+1) lies 5.16 eV above the valence-band top and 4.07 eV below the conduction-band bottom. (+1/0) lies 6.16 eV above the valence-band top and 3.07 eV below the conduction-band bottom. (0/−1) lies 7.60 eV above the valence-band top and 1.64 eV below the conduction-band bottom. (−1/−2) lies 8.64 eV above the valence-band top and 0.59 eV below the conduction-band bottom.", "Counting from the valence-band top, the study from r²SCAN's energies, in HSE06's gap of 7.2 eV, has (+4/+3) at 1.26 eV; (+3/+2) at 1.73 eV; (+2/+1) at 4.18 eV; (+1/0) at 5.02 eV; (0/−1) at 6.21 eV; (−1/−2) at 7.05 eV. That puts (+4/+3) 5.93 eV, (+3/+2) 5.45 eV, (+2/+1) 3.00 eV, (+1/0) 2.16 eV, (0/−1) 0.98 eV and (−1/−2) 0.13 eV below HSE06's conduction-band bottom.", "At a charge of +4, it has 4 O at 1.73 Å, where Mg had 4 O at 1.95 Å. At a charge of +3, with one unpaired electron and 76% of the atoms' spin on one Mo, it has 4 O at 1.81 Å, where Mg had 4 O at 1.95 Å. At a charge of +2, with two unpaired electrons and 80% of the atoms' spin on one Mo, it has 4 O at 1.89 Å, where Mg had 4 O at 1.95 Å. At a charge of +1, with three unpaired electrons and 81% of the atoms' spin on one Mo, it has 4 O at 1.99 Å, where Mg had 4 O at 1.95 Å. At a charge of 0, with four unpaired electrons and 80% of the atoms' spin on one Mo, it has 4 O at 2.04 to 2.22 Å, where Mg had 4 O at 1.95 Å.", "The defect's own relaxation in DD-RSH-CAM gained 0.23 eV at +4, 0.13 eV at +3, 0.08 eV at +2, 0.04 eV at +1, 0.04 eV at 0, 0.05 eV at −1, 0.02 eV at −2, 0.07 eV at −3 and 0.06 eV at −4.", "At a charge of +1 the defect can capture a hole from the valence-band top, which frees 5.16 eV. The atoms then move, by 1.5 amu^½ Å in mass-weighted distance, and give 1.50 eV to phonons, so the emission peaks at 3.67 eV. Of that relaxation, 0.47 eV is the correction for the cell's size, mostly for the ions' polarisation beyond it. The motion and its forces are only those within the cell. By the forces that set off that motion, the phonons' mean energy is 88 meV, and so the Huang–Rhys factor is 17. That makes the band 0.85 eV wide at half its height in the cold, and 0.88 eV at 300 K. The two states' parabolas cross 2.2 eV up, which is the classical barrier to capture without light. Any error in DD-RSH-CAM's gap passes into these energies. Stiff modes rule the phonons' mean energy, so the Huang–Rhys factor is a lower bound. This isn't the light of a transition within Mo's own d or f shells, which wasn't calculated. This hybrid's light, as it's calculated here, wasn't checked against measurement.", "Where Mo has a partly filled d or f shell, its levels are less sure, since its starting structures and spins come from semilocal functionals, and a hybrid too can misplace such a shell.", "In our tests on oxides of Zn, Cd or main-group metals, DD-RSH-CAM's gap was usually wider than the measured one, in nine of them by 0.7 eV on average. So this gap may be too wide, and levels may lie nearer one edge or both than is given."]}, "run_times": ["HSE06 single point, with a search for lower states, in our DFT code, 2 runs (84 atoms): 163 to 250 s each on 8 vCPUs (AMD EPYC).", "HSE06 relaxation, with a search for lower states, in our DFT code, 10 runs (84 atoms): 75 to 1,799 s each on 8 vCPUs (AMD EPYC, Intel Xeon).", "HSE06 band edges of the host in our DFT code (14 atoms): 12 s on 16 vCPUs (AMD EPYC).", "HSE06 relaxation of the host's own cell in our DFT code (14 atoms): 20 s on 8 vCPUs (AMD EPYC).", "HSE06 band edges of the host in our DFT code (14 atoms): 80 s on 8 vCPUs (Intel Xeon).", "DD-RSH-CAM single point, with a search for lower states, in our DFT code, 2 runs (84 atoms): 335 to 485 s each on 8 vCPUs (AMD EPYC).", "DD-RSH-CAM relaxation, with a search for lower states, in our DFT code, 10 runs (84 atoms): 305 to 2,766 s each on 8 vCPUs (AMD EPYC, Intel Xeon).", "DD-RSH-CAM band edges of the host in our DFT code (14 atoms): 18 s on 16 vCPUs (AMD EPYC).", "DD-RSH-CAM relaxation of the host's own cell in our DFT code (14 atoms): 108 s on 8 vCPUs (Intel Xeon).", "DD-RSH-CAM band edges of the host in our DFT code (14 atoms): 52 s on 8 vCPUs (AMD EPYC).", "HSE06 single point of a reference in our DFT code, 2 runs (1 to 2 atoms): 21 to 24 s each on 8 vCPUs (AMD EPYC).", "r²SCAN single point, with a search for lower states, in our DFT code, 8 runs (84 atoms): 33 to 101 s each on 8 vCPUs (AMD EPYC).", "r²SCAN single point of a reference in our DFT code, 2 runs (1 to 2 atoms): 4 s each on 8 vCPUs (AMD EPYC).", "G₀W₀ of the host in our DFT code (14 atoms): 7 s on 16 vCPUs (AMD EPYC).", "G₀W₀ of a doped supercell in our DFT code (84 atoms): 52 s on 16 vCPUs (AMD EPYC)."]}